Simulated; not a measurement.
{"formula": "KZn4(BO3)3", "space_group": "P2/c", "property": "effective masses", "method": {"name": "r²SCAN without spin–orbit coupling or phonons, as the bare bands' conductivity masses, averaged over each edge's carriers at 300 K", "program": "The DFT code and BoltzTraP2 26.3.1", "known_error": "We have no test on bands as narrow as its holes', whose masses depend strongly on the functional, and whose real carriers often hop as small polarons, while in our tests the electrons' masses of 12 semiconductors were 8% off HSE06's."}, "notes": ["A carrier's mass is the harmonic mean over directions.", "The distance to the next band is the least at one k-point, among the states within 0.1 eV of the edge.", "Coordinates of k are in the reciprocal axes of the conventional cell.", "The remaining notes are on the crystal's structure and ground state.", "The gap in r²SCAN is typically 20 to 30% too narrow, by our tests."], "caution": "Some of these results are doubtful; see the notes after them.", "values": {"electron_mass_mₑ": 0.49, "electron_masses_by_direction_mₑ": {"at 5° from [101]": 0.54, "across that direction": 0.47}, "electron_density_of_states_mass_mₑ": 0.49, "effective_density_of_conduction_states_at_300_K_per_cm3": 8.5e+18, "conduction_bottom_at": "Γ", "distance_to_the_next_conduction_band_eV": 0.85, "hole_mass_mₑ": 4.0, "hole_masses_by_direction_mₑ": {"at 2° from the normal to the bc plane": 2.3, "along b": 3.9, "at 2° from c": 19}, "hole_density_of_states_mass_mₑ": 9.3, "effective_density_of_valence_states_at_300_K_per_cm3": 7.2e+20, "valence_top_at": "zone-boundary point k = (0.5, 0.5, −0.5)", "distance_to_the_next_valence_band_eV": 0.0}, "structure": {"cell": {"a": 6.891, "b": 4.99, "c": 12.508, "beta": 92.81}, "sites": [["K", "2e", 0, 0.2012, 0.25], ["Zn", "4g", 0.208, 0.337, 0.5601], ["Zn", "4g", 0.4881, 0.1515, 0.1231], ["B", "2f", 0.5, 0.6557, 0.25], ["B", "4g", 0.1868, 0.1507, 0.9502], ["O", "2f", 0.5, 0.3793, 0.25], ["O", "4g", 0.039, 0.2497, 0.8882], ["O", "4g", 0.2576, 0.1091, 0.4337], ["O", "4g", 0.2742, 0.2943, 0.0347], ["O", "4g", 0.4072, 0.2066, 0.6674]], "relaxed_in": "r²SCAN", "starting_structure": "a measured one from the Crystallography Open Database"}, "ground_state": {"method": "r²SCAN", "program": "dft", "energy_above_hull_meV_per_atom": 14, "magnetic_order": "none"}, "notes_on_the_results": {"notes": ["Two bands meet at the valence top.", "HSE06 puts the valence top at zone-boundary point k = (0.5, 0.5, 0), so the holes' masses may differ from these."]}, "run_times": {"this_property": ["r²SCAN single point with band energies, 6 runs (34 atoms, 24 k-points): from 11 s (bands at 40 k-points) to 53 s (bands at 320 k-points) on 16 vCPUs (AMD EPYC), summing to 3.1 min.", "r²SCAN single point with band energies (34 atoms, 24 k-points, bands at 1 k-point): 16 s on 4 vCPUs (AMD EPYC).", "BoltzTraP2, band interpolation and Boltzmann transport (34 atoms, 6 bands, 573 irreducible k-points): 23 s on 4 vCPUs (AMD EPYC).", "Together these used 52 vCPU-minutes."]}}